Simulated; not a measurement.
{"material": "amorphous SiO₂/largely crystalline HfO₂ with an oxide layer of Ac, at 3.6×10¹⁴ cations/cm²", "family": "thinner and thicker dipole layers between amorphous silica and largely crystalline hafnia", "design": {"dopant": "Ac", "codopant": null, "share": 50, "cations": 4}, "added_cations_1e14_per_cm2": {"Ac": 3.63}, "method": "Learned potentials made this structure. NEP89 quenched the two films, and PET-MAD relaxed them, and then, with every mass set to 25 u, melted the middle of the stack at 5000 K, held it at 3200 K for 4.5 ps, cooled it to 1400 K in 9 ps and then to 100 K, and relaxed it. r²SCAN at 500 eV (PAW, Γ point, dipole correction) then relaxed it for up to 12 steps, towards 0.12 eV/Å. Atoms tagged 0 stayed where the potentials put them, and those tagged 2 moved as one body. The undoped stacks' and crystalline oxides' values were calculated beforehand in the DFT code, with the same PAW files. A threshold shift is the vacuum step of a blank, which is the same stack with a layer of HfO₂, less this stack's. The blank's layer has as many cations as this one. What HSE06 adds to the blank is taken from a blank with eight. No cell was tested for whether bonds still join the silica to the hafnia.", "check_against_measurements": "At this dose the method failed its check. With La, Al and Y, mean shifts from the blank were 0.165 V off, where predicting no shift gives 0.166, though the three came out in the measured order. From the stack with no layer, which wasn't the check's zero, they were 0.05 V off. The measured values were interpolated or scaled from other doses, and the other elements and quantities are unchecked at this one. No measured shift was compared for Ac.", "limits": "There is no silicon channel, gate metal or fixed charge, and the layer was put at the interface by hand. The potentials have no explicit long-range electrostatics. PET-MAD's energies favour large dipoles more than r²SCAN's do, so it probably exaggerates differences between layers. The slab's free faces can set its gap. The melt's height is fixed by an assumed volume for each oxide, which the added thickness mostly repeats.", "note": "This is one small glass. Its step scatters from glass to glass by 0.6 to 1.2 V, depending on the layer, so only the mean of many is a prediction. A state's shares are as the DFT code divides it among the atoms, and another division would give other shares.", "zero_of_the_shifts": "The blank only adds HfO₂ to HfO₂, which should shift nothing, yet its vacuum step lies 0.21 ± 0.05 V from that of the stack with no layer, for an unknown cause. So the zero of these shifts is unsure by about that much, and those from the blank were mostly more negative than the measured ones.", "threshold_shift_of_all_cells_V": {"mean": -0.321, "standard_error": 0.074, "cells": 128, "mean_from_the_stack_with_no_layer": -0.108}, "r2SCAN": {"vacuum_step_hafnia_less_silica_eV": -0.985, "slab_gap_eV": 3.99, "highest_filled_state_shares": {"O": 0.95, "Si": 0.0, "Hf": 0.04, "Ac": 0.02}, "lowest_empty_state_shares": {"O": 0.4, "Si": 0.0, "Hf": 0.59, "Ac": 0.01}, "threshold_shift_V": -0.396, "largest_force_left_eV_per_angstrom": 0.059, "dopants": {"Ac": {"effective_coordination_number": 6.37, "oxygen_bond_angstrom": 2.586, "share_of_its_oxygens_on_Si": 0.25, "share_of_its_oxygens_on_Hf": 0.86}}, "Si_O_Si_bridges": 45, "oxygens_on_one_Si": 6, "O_O_bonds": 0}, "structure_from_the_learned_potentials": {"cell_angstrom": [10.5, 10.5, 28.0], "elements": "O O Si O O O O O O O Si O O O Si Si O O Si Si O O Si Si O O Si O Si Si O Si Si Si Si Si O Si Si O Si O Si O O O O O Si O O O O O O Si O O O O O O O Si O O Si O O O O O Hf O O Hf O O O O O Hf Hf Hf O Hf O O O O Hf O O O Hf O O Hf Hf O O O O O O O Hf O O O Hf Hf Hf O O O O O O O O Hf O O O Hf Hf Hf O Hf O Hf O O Hf O O O O Hf Hf Hf O O O Ac O O Ac O Ac Ac O O", "tags": "0101110100101101000010010111110001110000000001010000111101111101111110002112122122111122222122111122112112122111211221212211211212222112112212211111111111", "positions_angstrom": [[8.918, 8.432, 8.272], [3.478, 0.103, 12.228], [9.775, 1.052, 7.038], [7.237, 7.569, 10.325], [7.91, 10.075, 10.049], [5.704, 0.596, 10.96], [4.837, 8.443, 7.869], [8.244, 4.908, 14.136], [6.283, 1.078, 8.485], [0.777, 1.049, 6.45], [5.822, 7.261, 11.059], [5.702, 6.305, 5.441], [0.812, 10.148, 10.552], [4.204, 4.181, 11.686], [7.134, 6.383, 6.313], [0.125, 9.159, 11.659], [3.78, 4.45, 5.186], [2.109, 9.531, 5.326], [1.842, 8.138, 6.167], [5.511, 2.351, 7.84], [5.312, 2.476, 15.753], [2.535, 3.349, 7.14], [4.111, 5.93, 5.837], [8.02, 3.765, 10.308], [6.579, 3.515, 7.617], [2.266, 5.978, 11.737], [0.549, 1.102, 9.871], [6.206, 3.543, 13.166], [1.413, 6.671, 12.931], [8.415, 8.539, 9.799], [4.159, 5.885, 7.461], [8.142, 3.76, 7.339], [2.794, 3.078, 8.709], [0.724, 2.399, 12.612], [2.689, 4.496, 11.297], [9.384, 4.705, 13.043], [8.94, 2.442, 6.738], [2.239, 0.499, 6.024], [9.228, 8.556, 6.681], [8.087, 7.658, 5.911], [5.133, 6.892, 8.304], [8.111, 5.044, 6.314], [3.501, 2.99, 5.875], [4.367, 2.756, 8.908], [4.866, 2.257, 6.365], [0.011, 1.94, 11.181], [2.849, 6.98, 5.518], [6.51, 4.274, 10.532], [3.508, 9.333, 8.199], [3.264, 0.193, 7.305], [6.653, 6.576, 7.856], [2.259, 8.384, 7.736], [4.87, 6.667, 9.87], [10.499, 5.868, 13.061], [1.155, 1.269, 13.633], [4.454, 10.015, 11.159], [0.204, 7.961, 6.224], [2.431, 4.306, 9.706], [7.811, 2.11, 10.492], [5.927, 6.132, 12.223], [5.173, 8.614, 11.623], [9.792, 9.855, 12.882], [8.663, 4.085, 8.85], [6.917, 0.834, 9.938], [3.679, 9.76, 9.737], [8.88, 4.444, 11.49], [5.738, 4.521, 11.95], [1.855, 1.836, 9.25], [10.019, 3.218, 13.362], [9.102, 10.183, 6.429], [2.8, 1.732, 5.093], [9.939, 0.973, 8.658], [10.326, 8.119, 22.48], [1.165, 8.205, 12.445], [0.053, 0.174, 16.782], [6.826, 2.871, 22.483], [6.723, 4.828, 16.896], [1.579, 4.164, 22.855], [3.326, 1.396, 21.093], [2.219, 6.737, 14.316], [10.325, 9.37, 20.897], [3.326, 2.87, 22.481], [5.233, 1.537, 17.516], [2.984, 7.917, 15.74], [4.524, 9.138, 15.398], [6.854, 3.795, 15.132], [8.576, 1.725, 22.907], [3.326, 6.646, 21.095], [6.827, 6.646, 21.095], [8.575, 9.414, 22.855], [8.577, 5.533, 21.382], [8.586, 10.442, 18.903], [10.327, 6.648, 21.091], [1.575, 1.723, 22.905], [3.409, 9.506, 18.747], [2.015, 9.608, 15.061], [7.226, 2.241, 18.019], [10.39, 4.015, 18.891], [3.326, 8.12, 22.482], [5.076, 1.724, 22.906], [3.431, 0.492, 17.353], [5.097, 8.308, 18.327], [10.326, 1.397, 21.094], [4.893, 3.031, 18.702], [4.171, 6.371, 16.512], [5.077, 6.974, 22.907], [6.518, 9.374, 15.263], [6.825, 9.369, 20.898], [10.325, 4.121, 20.9], [7.73, 7.736, 18.26], [6.832, 9.378, 18.834], [8.63, 1.098, 16.984], [6.828, 8.118, 22.482], [10.381, 8.022, 15.982], [8.072, 2.311, 15.349], [5.072, 4.164, 22.855], [8.573, 4.166, 22.857], [1.537, 2.86, 19.094], [6.826, 1.396, 21.095], [9.988, 2.556, 17.537], [8.579, 6.973, 22.907], [5.076, 0.283, 21.382], [8.576, 4.94, 19.212], [1.095, 5.582, 18.927], [3.326, 4.12, 20.897], [1.464, 1.507, 17.656], [6.736, 4.03, 18.817], [1.575, 0.284, 21.38], [5.387, 5.569, 19.114], [5.076, 5.534, 21.383], [5.076, 9.414, 22.855], [8.575, 0.285, 21.382], [6.826, 4.119, 20.899], [8.521, 10.259, 15.27], [6.005, 6.753, 17.299], [1.574, 9.414, 22.853], [1.627, 10.469, 19.207], [2.323, 8.197, 17.667], [3.326, 9.368, 20.898], [10.326, 2.87, 22.483], [0.04, 9.619, 14.956], [1.575, 5.534, 21.383], [1.575, 6.973, 22.907], [5.152, 0.18, 19.286], [6.198, 0.08, 13.746], [3.515, 0.912, 14.357], [6.766, 7.48, 15.625], [6.612, 10.447, 17.016], [3.195, 4.593, 17.99], [2.431, 2.776, 16.533], [10.335, 8.318, 18.312], [8.081, 1.187, 13.117], [1.896, 3.42, 12.21], [9.64, 8.22, 10.785]]}, "structure_after_r2SCAN": {"cell_angstrom": [10.5, 10.5, 28.0], "elements": "O O Si O O O O O O O Si O O O Si Si O O Si Si O O Si Si O O Si O Si Si O Si Si Si Si Si O Si Si O Si O Si O O O O O Si O O O O O O Si O O O O O O O Si O O Si O O O O O Hf O O Hf O O O O O Hf Hf Hf O Hf O O O O Hf O O O Hf O O Hf Hf O O O O O O O Hf O O O Hf Hf Hf O O O O O O O O Hf O O O Hf Hf Hf O Hf O Hf O O Hf O O O O Hf Hf Hf O O O Ac O O Ac O Ac Ac O O", "tags": "0101110100101101000010010111110001110000000001010000111101111101111110002112122122111122222122111122112112122111211221212211211212222112112212211111111111", "positions_angstrom": [[8.918, 8.432, 8.272], [3.426, 0.292, 12.161], [9.775, 1.052, 7.038], [7.153, 7.727, 10.31], [7.982, 10.166, 10.046], [5.697, 0.591, 10.915], [4.837, 8.443, 7.869], [8.305, 5.187, 14.037], [6.283, 1.078, 8.485], [0.777, 1.049, 6.45], [5.753, 7.369, 11.056], [5.702, 6.305, 5.441], [0.804, 10.179, 10.489], [4.269, 4.185, 11.645], [7.134, 6.383, 6.313], [0.152, 9.162, 11.583], [3.78, 4.45, 5.186], [2.109, 9.531, 5.326], [1.842, 8.138, 6.167], [5.511, 2.351, 7.84], [5.369, 2.793, 15.625], [2.535, 3.349, 7.14], [4.111, 5.93, 5.837], [8.001, 3.844, 10.292], [6.579, 3.515, 7.617], [2.344, 5.959, 11.724], [0.55, 1.138, 9.856], [6.36, 3.678, 13.052], [1.507, 6.774, 12.85], [8.408, 8.601, 9.796], [4.159, 5.885, 7.461], [8.142, 3.76, 7.339], [2.794, 3.078, 8.709], [0.718, 2.496, 12.587], [2.746, 4.481, 11.293], [9.427, 4.911, 12.952], [8.94, 2.442, 6.738], [2.239, 0.499, 6.024], [9.228, 8.556, 6.681], [8.087, 7.658, 5.911], [5.133, 6.892, 8.304], [8.111, 5.044, 6.314], [3.501, 2.99, 5.875], [4.367, 2.756, 8.908], [4.866, 2.257, 6.365], [0.02, 2.016, 11.15], [2.849, 6.98, 5.518], [6.511, 4.416, 10.435], [3.508, 9.333, 8.199], [3.264, 0.193, 7.305], [6.653, 6.576, 7.856], [2.259, 8.384, 7.736], [4.84, 6.714, 9.868], [10.556, 6.047, 12.94], [0.955, 1.358, 13.664], [4.396, 10.097, 11.154], [0.204, 7.961, 6.224], [2.429, 4.296, 9.711], [7.755, 2.195, 10.482], [5.904, 6.226, 12.197], [5.047, 8.672, 11.661], [9.828, 9.857, 12.796], [8.663, 4.085, 8.85], [6.919, 0.87, 9.939], [3.652, 9.78, 9.724], [8.877, 4.572, 11.426], [5.781, 4.625, 11.878], [1.859, 1.837, 9.22], [10.088, 3.446, 13.273], [9.102, 10.183, 6.429], [2.8, 1.732, 5.093], [9.939, 0.973, 8.658], [10.428, 8.471, 22.286], [1.305, 8.263, 12.243], [0.15, 0.472, 16.63], [6.928, 3.224, 22.288], [6.831, 5.153, 16.734], [1.681, 4.517, 22.66], [3.428, 1.748, 20.899], [2.302, 6.893, 14.229], [10.426, 9.723, 20.702], [3.428, 3.222, 22.286], [5.348, 1.86, 17.384], [3.061, 8.185, 15.584], [4.603, 9.432, 15.335], [6.938, 4.053, 15.018], [8.678, 2.078, 22.712], [3.428, 6.999, 20.9], [6.929, 6.998, 20.9], [8.676, 9.767, 22.66], [8.678, 5.886, 21.188], [8.675, 10.782, 18.764], [10.429, 7.001, 20.896], [1.677, 2.076, 22.71], [3.518, 9.844, 18.542], [2.115, 9.83, 14.871], [7.331, 2.573, 17.86], [10.487, 4.376, 18.698], [3.428, 8.472, 22.287], [5.178, 2.076, 22.712], [3.532, 0.837, 17.167], [5.206, 8.64, 18.159], [10.427, 1.75, 20.9], [5.006, 3.36, 18.555], [4.287, 6.672, 16.339], [5.178, 7.326, 22.712], [6.59, 9.652, 15.136], [6.927, 9.722, 20.704], [10.427, 4.473, 20.706], [7.832, 8.082, 18.043], [6.93, 9.695, 18.654], [8.729, 1.395, 16.84], [6.929, 8.471, 22.287], [10.533, 8.299, 15.836], [8.164, 2.589, 15.222], [5.174, 4.517, 22.661], [8.674, 4.518, 22.662], [1.629, 3.219, 18.91], [6.928, 1.749, 20.9], [10.07, 2.862, 17.401], [8.68, 7.326, 22.712], [5.178, 0.636, 21.187], [8.678, 5.287, 19.041], [1.203, 5.933, 18.768], [3.428, 4.472, 20.702], [1.526, 1.844, 17.488], [6.837, 4.364, 18.639], [1.677, 0.636, 21.185], [5.488, 5.906, 18.934], [5.178, 5.886, 21.188], [5.177, 9.766, 22.66], [8.676, 0.637, 21.187], [6.928, 4.471, 20.704], [8.6, 10.524, 15.15], [6.111, 7.074, 17.11], [1.676, 9.767, 22.658], [1.738, 10.811, 19.03], [2.448, 8.513, 17.505], [3.428, 9.721, 20.703], [10.428, 3.222, 22.288], [0.137, 9.9, 14.809], [1.677, 5.887, 21.188], [1.677, 7.326, 22.712], [5.252, 0.517, 19.108], [6.249, 0.319, 13.624], [3.553, 1.206, 14.298], [6.83, 7.748, 15.403], [6.711, 10.779, 16.863], [3.299, 4.909, 17.805], [2.462, 3.059, 16.302], [10.459, 8.664, 18.168], [8.195, 1.362, 13.024], [2.025, 3.353, 12.222], [9.636, 8.215, 10.748]]}, "run_times": ["melt and quench of 2 cells with the learned potential PET-MAD, 64 runs (154 atoms): 1,925 to 4,629 s each on 4 vCPUs (AMD EPYC, Intel Xeon).", "r²SCAN relaxation, 128 runs (154 atoms): 229 to 1,231 s each on 16 vCPUs (AMD EPYC, Intel Xeon).", "HSE06 single point, 4 runs (154 atoms): 626 to 1,275 s each on 16 vCPUs (AMD EPYC)."]}